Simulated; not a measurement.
{"formula": "SrRh4Ga6", "space_group": "P-6m2", "property": "plasma frequency and Fermi velocity", "method": {"name": "r²SCAN", "program": "The DFT code and BoltzTraP2 26.3.1", "known_error": "In our tests on 28 metals, its plasma frequencies missed the measured ones by 13% in the median and were mostly too high, most of all in the magnets Fe and FeSn, at 1.7 and 2.6 times the measured."}, "notes": ["BoltzTraP2 interpolated the bands from 108 irreducible k-points. The sums over the Fermi surface are at 300 K, without spin–orbit coupling. The plasma frequency is Drude's, unscreened. All electrons are taken to have one mean free path λ, which isn't calculated. Correlations that make electrons heavier are left out."], "values": {"plasma_frequency_eV": 4.06, "rms_fermi_velocity_1e5_m_per_s": 4.68, "resistivity_times_mean_free_path_1e-16_ohm_m2": 15.8, "lowest_plasma_frequency_eV": 3.18, "highest_plasma_frequency_eV": 5.4, "resistivity_times_mean_free_path_along_best_axis_1e-16_ohm_m2": 9.99, "resistivity_times_mean_free_path_along_worst_axis_1e-16_ohm_m2": 22.2}, "structure": {"cell": {"a": 7.358, "c": 3.904}, "sites": [["Sr", "1a", 0, 0, 0], ["Rh", "1c", "1/3", "2/3", 0], ["Rh", "3k", 0.7943, 0.2057, 0.5], ["Ga", "3j", 0.5336, 0.4664, 0], ["Ga", "3k", 0.197, 0.803, 0.5]], "relaxed_in": "r²SCAN", "starting_structure": "a calculated one from the Alexandria database"}, "ground_state": {"method": "r²SCAN", "program": "dft", "energy_above_hull_meV_per_atom": 108, "magnetic_order": "none"}, "notes_on_the_results": {"notes": ["The plasma frequency is 3.18 eV in the ab plane and 5.40 along c, with a root mean square of 4.06. On their own k-mesh, these sums have 0.48 states per eV and atom at the Fermi level.", "The resistivity times λ is 22.2 × 10⁻¹⁶ Ω m² in the ab plane and 9.99 along c, with a harmonic mean of 15.8."]}, "run_times": {"this_property": ["r²SCAN single point with band energies (11 atoms, 270 k-points, bands at 56 k-points): 17 s on 4 vCPUs (AMD EPYC).", "r²SCAN single point with band energies, 2 runs (11 atoms, 270 k-points): 18 s (bands at 108 k-points) and 21 s (bands at 320 k-points) on 16 vCPUs.", "BoltzTraP2, band interpolation and Boltzmann transport, 2 runs (11 atoms, 8 bands): 6 s (56 irreducible k-points) and 7 s (108 irreducible k-points) on 4 vCPUs (AMD EPYC).", "Together these used 12 vCPU-minutes."]}}